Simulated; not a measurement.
{"series": "Loss of NEtMe from MO2(NEtMe)2 as a radical, in the gas", "what_changes": "the central atom, M", "about": "These values are gathered from the members' own records, and the series may have further members that aren't given here. A pair of members is compared in the methods that have both. The methods disagree on it if two put it in opposite orders, each by more than any stated margin, and it's otherwise too close to tell if one is within that margin. Signs are counted likewise. A percentage is null where the mean size is within the margin. Agreement between methods doesn't show that they're right.", "quantities": [{"quantity": "the reaction's enthalpy at 298 K, in kJ/mol", "methods_and_checks": ["Single points, in Gaussian bases, on PBE0-D3(BJ) structures, with shared vibrational and spin–orbit terms. CCSD(T) is in a triple-zeta basis, with MP2's correction to quadruple zeta. A member may never have been made. The check that follows covers only the members that are marked as within it. On 30 measured transition metals' bond enthalpies (nearly all to F, Cl or methyl, and none of them to Zr or Hf), ωB97M-V is off by a mean of 18 kJ/mol (4.8%), and passes the marks that were set beforehand."], "members": [{"member": "CrO2(NEtMe)2", "note": "ωB97M-V's reaction energy is 46 kJ/mol below CCSD(T)'s 264 (both electronic), so the main value is unsure. Its own record has more doubts.", "ωB97M-V": 205.3, "PBE0-D3(BJ)": 215.7, "r²SCAN-D4": 246.9, "ωB97M(2)": 286.7, "CCSD(T)": 250.8}, {"member": "MoO2(NEtMe)2", "ωB97M-V": 313.3, "PBE0-D3(BJ)": 316.7, "r²SCAN-D4": 314.1, "ωB97M(2)": 330.1, "CCSD(T)": 327.2}, {"member": "WO2(NEtMe)2", "ωB97M-V": 358.0, "PBE0-D3(BJ)": 356.9, "r²SCAN-D4": 348.9, "ωB97M(2)": 372.8, "CCSD(T)": 368.2}], "agreement": {"margin": 4.0, "all methods": {"on_each_member's_sign": {"agree": 3, "disagree": 0}, "on_each_pair's_order": {"agree": 3, "disagree": 0}}, "PBE0-D3(BJ) against ωB97M-V": {"on_each_member's_sign": {"agree": 3, "disagree": 0}, "on_each_pair's_order": {"agree": 3, "disagree": 0}, "mean_difference": 4.23, "mean_absolute_difference_as_percent_of_the_mean_size": 1.7, "mean_absolute_difference_in_changes_between_members_as_percent_of_their_mean_size": 7.5}, "r²SCAN-D4 against ωB97M-V": {"on_each_member's_sign": {"agree": 3, "disagree": 0}, "on_each_pair's_order": {"agree": 3, "disagree": 0}, "mean_difference": 11.1, "mean_absolute_difference_as_percent_of_the_mean_size": 5.9, "mean_absolute_difference_in_changes_between_members_as_percent_of_their_mean_size": 33.2}, "ωB97M(2) against ωB97M-V": {"on_each_member's_sign": {"agree": 3, "disagree": 0}, "on_each_pair's_order": {"agree": 3, "disagree": 0}, "mean_difference": 37.7, "mean_absolute_difference_as_percent_of_the_mean_size": 12.9, "mean_absolute_difference_in_changes_between_members_as_percent_of_their_mean_size": 43.6}, "CCSD(T) against ωB97M-V": {"on_each_member's_sign": {"agree": 3, "disagree": 0}, "on_each_pair's_order": {"agree": 3, "disagree": 0}, "mean_difference": 23.2, "mean_absolute_difference_as_percent_of_the_mean_size": 7.9, "mean_absolute_difference_in_changes_between_members_as_percent_of_their_mean_size": 23.1}}}, {"quantity": "the length of the bond that breaks, in Å", "methods_and_checks": ["Relaxed in PBE0-D3(BJ), in the DFT code. On 33 measured gas-phase bond lengths, PBE0-D3(BJ) is off by a mean of 0.009 Å (0.5%), and passes the marks that were set beforehand."], "members": [{"member": "CrO2(NEtMe)2", "PBE0-D3(BJ)": 1.801}, {"member": "MoO2(NEtMe)2", "PBE0-D3(BJ)": 1.933}, {"member": "WO2(NEtMe)2", "PBE0-D3(BJ)": 1.936}]}]}